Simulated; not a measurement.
{"formula": "KInSe2", "space_group": "C2/c", "property": "an insulator's quasiparticle gap, as photoemission measures it", "method": {"name": "G₀W₀, starting from the crystal as relaxed in r²SCAN+rVV10", "program": "dft", "settings": {"start": "PBE"}, "as_run": ["G₀W₀ from PBE, by the DFT code, on the structure that r²SCAN+rVV10 relaxed in the DFT code, with the screening's full dependence on frequency and without spin–orbit coupling or phonons."], "by_quantity": ["band gap, least direct gap: G₀W₀ from PBE"], "in_general": "One step of many-body perturbation theory corrects a starting functional's band edges for screened exchange and correlation. Excitons, phonons and spin–orbit coupling, which usually lower absorption edges, are left out. Started from r²SCAN it averaged 0.1 eV above 24 simple solids' measured gaps, and started from HSE06 0.3, scattering by 0.2. From r²SCAN, shallow filled d levels left gaps too narrow, by 1.4 eV in CuCl and 0.5 in ZnO, probably partly because our basis is incomplete. The DFT code calculates the quasiparticle levels. Our own scripts extrapolate them in plane waves and k-points, interpolate the corrections onto the crystal's denser bands, and for heavy atoms may estimate spin–orbit coupling from its effect in r²SCAN.", "caveats": ["One step of GW depends on its start. From PBE it usually leaves gaps too narrow, most with shallow filled d levels, or where it more than doubles PBE's gap."]}, "notes": ["G₀W₀ from PBE, by the DFT code, on the structure that r²SCAN+rVV10 relaxed in the DFT code, with the screening's full dependence on frequency and without spin–orbit coupling or phonons."], "structure": {"cell": {"a": 11.438, "b": 11.441, "c": 15.463, "beta": 98.7}, "sites": [["K", "8f", 0.0174, 0.1684, 0.3853], ["K", "8f", 0.232, 0.416, 0.1218], ["In", "8f", 0.1019, 0.1977, 0.6515], ["In", "8f", 0.146, 0.4461, 0.8425], ["Se", "4e", 0, 0.4131, 0.25], ["Se", "4e", 0, 0.9402, 0.25], ["Se", "8f", 0.0587, 0.3107, 0.9495], ["Se", "8f", 0.1989, 0.0599, 0.5505], ["Se", "8f", 0.238, 0.1737, 0.2596]], "relaxed_in": "r²SCAN+rVV10", "starting_structure": "a measured one from the Crystallography Open Database"}, "values": {"band_gap_by_G₀W₀_from_PBE_in_eV": 2.87, "least_direct_gap_by_G₀W₀_from_PBE_in_eV": 2.87, "excess_of_the_least_direct_gap_over_the_band_gap_by_G₀W₀_from_PBE_in_eV": 0}, "notes_on_the_results": {"notes": ["Band gap by G₀W₀: 2.87 eV, direct, at Γ. Other k-points, in another valley or along a flat band, lie so near an edge in energy that whether the gap is direct is too close to tell. Taken at face value, the valence band is 0.04 eV lower at a point near k = (0.3, 0.3, 0.3) than at Γ. Here k is in the reciprocal axes of the conventional cell.", "In PBE, G₀W₀'s two edge states lie 1.61 eV apart. With bare exact exchange in place of PBE's exchange and correlation they would lie 7.9 eV apart, so screening takes back 5.0 eV. The quasiparticles' weights Z are 0.75 at the top and 0.79 at the bottom.", "Convergence: 9 k-points, with the screening and the empty bands cut off at 100 eV, give an unconverged 2.80 eV. Extrapolating the mesh, from 4 and 9 points, changes that by +0.04 eV. Extrapolating the basis, by runs with harder PAW files and cutoffs of up to 260 eV on a coarser mesh, and by a remainder that is fitted to higher cutoffs in small cells, changes it by +0.03 eV. The numerical error is about ±0.06 eV, mostly from the basis.", "Spin–orbit coupling narrows r²SCAN's gap by 0.09 eV."], "on_the_method": {"caveats": ["The numerical error is about ±0.06 eV, mostly from the basis."], "uncertainty_of_the_calculation": {"band gap": "0.06 eV"}}}, "run_times": {"this_calculation": ["G₀W₀@PBE quasiparticle energies with their ground state, 3 runs (32 atoms): from 2.1 min (1 k-point, 2,487 bands, 100 eV screening cutoff) to 21 min (1 k-point, 2,692 bands, 105 eV screening cutoff) on 16 vCPUs (AMD EPYC), summing to 30 min.", "G₀W₀@PBE quasiparticle energies with their ground state, 4 runs (32 atoms): from 14 min (1 k-point, 5,061 bands, 165 eV screening cutoff) to 38 min (1 k-point, 9,769 bands, 260 eV screening cutoff) on 60 vCPUs, summing to 1.8 h.", "r²SCAN+rVV10 single point with band energies (32 atoms, 12 k-points, bands at 3 k-points): 14 s on 16 vCPUs (AMD EPYC).", "r²SCAN single point (32 atoms, 12 k-points): 15 s on 4 vCPUs (AMD EPYC).", "r²SCAN single point (32 atoms, 48 k-points): 14 s on 16 vCPUs (AMD EPYC).", "r²SCAN single point with band energies, 2 runs (32 atoms, 12 k-points): 17 s (bands at 5 k-points) and 41 s (bands at 36 k-points) on 16 vCPUs (AMD EPYC).", "r²SCAN+SOC single point with band energies (32 atoms, 12 k-points, with a search for the band edges over many further k-points): 51 s on 16 vCPUs (AMD EPYC).", "Together these used 114 vCPU-hours."]}}